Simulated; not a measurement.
{"formula": "K2AuBr7", "space_group": "I4/mmm", "property": "Bader charges", "method": {"name": "r²SCAN+rVV10, with Bader's analysis of the density", "program": "our DFT code", "known_error": "In our tests on over 100 crystals, our DFT code's and VASP's mean charges of an element differed by 0.01 e in the median, and by about 0.3 e at most, in perchlorates, where our DFT code's match a calculation with all the electrons."}, "notes": ["Sites are numbered by element in the order of the structure's list, and are given only where an element's atoms differ by 0.05 e or more.", "A Bader charge is not an oxidation state: in a salt it's usually smaller, and in an alloy it also counts how the atoms share the space.", "Our own script averages the atoms' charges, and gives any maximum of the density on a bond between two like atoms of a non-metal or metalloid to those atoms.", "The values leave out spin–orbit coupling.", "The remaining notes are on the crystal's structure and ground state.", "In our tests on compounds of Rh, Ir, Pd, Pt or Au with oxygen or a halogen, the gap in r²SCAN+rVV10 was typically 30 to 50% narrower than HSE06's, which may itself be too wide."], "values": {"mean_charges_e": {"K": 0.92, "Au": 0.49, "Br": -0.33}, "charges_of_unlike_sites_e": {"Br1": 0.04, "Br2": -0.4, "Br3": -0.39}, "mean_basin_volumes_Å3": {"K": 27.8, "Au": 18.9, "Br": 38.4}}, "structure": {"cell": {"a": 7.899, "c": 11.1}, "sites": [["K", "4d", 0, 0.5, 0.25], ["Au", "2a", 0, 0, 0], ["Br", "2b", 0, 0, 0.5], ["Br", "4e", 0, 0, 0.2705], ["Br", "8h", 0.2204, 0.2204, 0]], "relaxed_in": "r²SCAN+rVV10", "starting_structure": "a calculated one from the Alexandria database"}, "ground_state": {"method": "r²SCAN+rVV10", "program": "our DFT code", "energy_above_hull_meV_per_atom": 72, "magnetic_order": "none"}, "run_times": {"this_property": ["Our DFT code, r²SCAN+rVV10 single point with Bader charges (10 atoms, 5×5×5 k-mesh): 35 s on 4 vCPUs (Intel Xeon)."]}}